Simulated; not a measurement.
{"formula": "Pt4InB", "space_group": "C2/c", "property": "Bader charges", "method": {"name": "r²SCAN, with Bader's analysis of the density", "program": "our DFT code", "known_error": "In our tests on over 100 crystals, our DFT code's and VASP's mean charges of an element differed by 0.01 e in the median, and by about 0.3 e at most, in perchlorates, where our DFT code's match a calculation with all the electrons."}, "notes": ["Sites are numbered by element in the order of the structure's list, and are given only where an element's atoms differ by 0.05 e or more.", "A Bader charge is not an oxidation state: in a salt it's usually smaller, and in an alloy it also counts how the atoms share the space.", "Our own script averages the atoms' charges, and gives any maximum of the density on a bond between two like atoms of a non-metal or metalloid to those atoms.", "Electrons between the atoms, as in an electride, count as an atom's unless the density has a maximum there.", "The values leave out spin–orbit coupling."], "structure": {"cell": {"a": 13.221, "b": 4.722, "c": 6.017, "beta": 105.23}, "sites": [["Pt", "8f", 0.0912, 0.1157, 0.9408], ["Pt", "8f", 0.1987, 0.3841, 0.6486], ["In", "4e", 0, 0.3852, 0.25], ["B", "4c", 0.25, 0.25, 0]], "relaxed_in": "r²SCAN", "starting_structure": "a calculated one from the Alexandria database"}, "values": {"mean_charges_e": {"Pt": -0.37, "In": 1.0, "B": 0.47}, "charges_of_unlike_sites_e": {"Pt1": -0.46, "Pt2": -0.27}, "mean_basin_volumes_Å3": {"Pt": 17.8, "In": 14.3, "B": 5.3}}, "ground_state": {"method": "r²SCAN", "program": "our DFT code", "energy_above_hull_meV_per_atom": 78, "magnetic_order": "none"}, "run_times": {"this_property": ["Our DFT code, r²SCAN single point with Bader charges (12 atoms, 512 k-points): 36 s on 16 vCPUs (Intel Xeon)."]}}